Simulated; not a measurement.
{"material": "amorphous Hf₅₉La₂₂Ti₁₉ oxide", "nominal_atomic_percent": {"Hf": 20.42, "La": 7.61, "O": 65.4, "Ti": 6.57}, "how_its_cells_were_made": "The learned potential PET-MAD-S 1.6 cooled 6 melts of about 101 atoms (starting temperature 4300 to 4500 K) at 96 to 98 K/ps, with its pressure corrected to DFT's, to 45% of their starting temperature, and then to 300 K in a few ps. VASP, in r²SCAN+rVV10 without spin, then relaxed each glass's atoms and volume at 0 K. Springs kept the hot anions from pairing. So fast a quench leaves more disorder than a real glass has, and the composition may really crystallise or unmix.", "cells": 6, "density": {"method": "The volume that VASP's r²SCAN+rVV10 gave after the learned potential's quench.", "known_error": "It was 4% from the measured density (root mean square) in 45 oxide glasses and dense films.", "g_per_cm3": 7.66}, "thermal_conductivity": {"method": "Calculated by the harmonic theory of Allen and Feldman, in r²SCAN+rVV10 without spin, by our plane-wave PAW DFT code. That relaxed each cell's atoms again at its volume, to 0.003 eV/Å, and found its force constants by perturbation theory, at 500 eV and Γ. They were interpolated to 4×4×4 wavevectors, with the long-ranged forces of the Born charges. A mode's diffusivity sums its couplings to the others by the heat flux, and we gave that sum's delta function a Gaussian's standard deviation of 1 to 1.1 meV, which is four spacings of the lower half of the modes. The modes have Bose–Einstein statistics, and the structure is frozen at every temperature. Anharmonicity, the long free paths of sound waves, any electrons' heat and a film's interfaces are left out.", "known_error": "It usually reads low, and it failed its check on films. For about 55 bulk oxide glasses at room temperature, it gave a median 0.8 of the measured value, and 0.65 to 1.1 for eight in ten. About a quarter of those were measured as diffusivities, which we multiplied by our own heat capacities. For 19 oxide and nitride films the median was 0.8 too, but that range was 0.5 to 1.6, and it predicted the changes between one laboratory's films no better than assuming none. In–Zn and In–Ga–Zn oxides read 0.45 to 0.75, and no oxide of Hf or Zr could be checked. Other temperatures are nearly unchecked, and the cold values can be much lower still, as Si₃N₄'s was at 100 K.", "numerical_tests": "In tests on three to fourteen oxide cells each, other k-points, a higher cutoff or HSE06 moved the value at 300 K by under 2%. Twice the atoms moved Al₂O₃'s by 2%, and SiO₂'s by −1 ± 8%. VASP's force constants, with our own sum, agreed within 3% in two cells.", "cautions": ["Some of these results are doubtful; see the notes after them."], "at_300_k_w_per_m_k": 0.791, "its_standard_error_over_the_cells": 0.01, "by_cell_at_300_k_w_per_m_k": {"1": 0.758, "2": 0.775, "3": 0.837, "4": 0.802, "5": 0.799, "6": 0.772}, "thermal_diffusivity_at_300_k_mm2_per_s": 0.327, "by_temperature_w_per_m_k": {"100 K": 0.389, "150 K": 0.537, "200 K": 0.65, "250 K": 0.732, "300 K": 0.791, "400 K": 0.864, "500 K": 0.905, "600 K": 0.93}, "notes_on_the_results": {"cautions": ["In cell 6, some interpolated modes away from Γ are imaginary, and are left out."]}}, "minimum_thermal_conductivity": {"method": "Cahill and Pohl's formula, for comparison, with the speeds of sound from Voigt's averages of VASP's r²SCAN+rVV10 elastic constants. For those a learned potential proposed how the ions follow a strain.", "known_error": "For about 75 oxides and nitrides, the value at 300 K was a median 1.0 times the measured one, and 0.7 to 1.6 for eight in ten. Such cells' Young's moduli average about a fifth under the measured ones, so the speeds are probably a tenth low.", "longitudinal_and_transverse_speeds_km_per_s": [4.77, 2.42], "at_300_k_w_per_m_k": 0.87, "at_high_temperature_w_per_m_k": 0.96}, "thermodynamics": {"method": "Our harmonic sums over the same r²SCAN+rVV10 modes of our DFT code, at constant volume.", "known_error": "They weren't checked against measurements. They leave out anharmonicity, expansion, the glass transition and the configurational entropy.", "heat_capacity_j_per_g_k": {"100 K": 0.136, "150 K": 0.201, "200 K": 0.251, "250 K": 0.289, "300 K": 0.316, "400 K": 0.35, "500 K": 0.37, "600 K": 0.381}, "vibrational_entropy_at_300_k_j_per_k_and_mole_of_atoms": 20.9, "zero_point_energy_mev_per_atom": 65.7}, "vibrations": {"method": "Our sums over the same harmonic r²SCAN+rVV10 modes and Allen–Feldman diffusivities of our DFT code, with the cells pooled. A participation ratio is 1 where all atoms share a mode's energy equally.", "known_error": "They weren't checked against measurements. In four cells of various glasses, VASP's wavenumbers agreed within about 5 cm⁻¹ (root mean square). So small a cell describes the lowest band poorly, and overstates a localised mode's participation ratio.", "columns": ["per cent of the modes", "their mean diffusivity in mm²/s", "per cent of the conductivity at 300 K", "their mean participation ratio at Γ", "per cent of the infrared intensity at Γ, by the Born charges of every cell"], "by_wavenumber_per_cm": {"0 to 50": [2.0, 0.757, 6.1, 0.17, 0.1], "50 to 100": [8.7, 0.449, 15.4, 0.23, 1.0], "100 to 150": [10.4, 0.366, 14.7, 0.26, 1.9], "150 to 200": [9.1, 0.307, 10.5, 0.35, 4.6], "200 to 250": [8.2, 0.254, 7.6, 0.39, 6.9], "250 to 300": [7.3, 0.268, 6.8, 0.37, 10.2], "300 to 350": [7.4, 0.29, 7.1, 0.35, 12.2], "350 to 400": [7.0, 0.304, 6.5, 0.35, 13.7], "400 to 450": [6.7, 0.302, 5.8, 0.33, 12.1], "450 to 500": [7.0, 0.302, 5.6, 0.32, 9.8], "500 to 550": [6.2, 0.291, 4.4, 0.29, 7.7], "550 to 600": [5.4, 0.301, 3.6, 0.28, 6.5], "600 to 650": [3.9, 0.275, 2.1, 0.27, 4.6], "650 to 700": [3.0, 0.3, 1.6, 0.26, 2.9], "700 to 750": [3.2, 0.273, 1.4, 0.24, 2.2], "750 to 800": [2.7, 0.194, 0.8, 0.16, 2.0], "800 to 850": [1.3, 0.119, 0.2, 0.07, 1.0], "850 to 900": [0.3, 0.113, 0.0, 0.04, 0.4], "900 to 950": [0.1, 0.022, 0.0, 0.02, 0.1]}}, "dielectric_response": {"method": "Perturbation theory in r²SCAN+rVV10 by our DFT code, on a shifted 2×2×2 mesh, with the ions' part from the harmonic modes at Γ. One soft mode can dominate that part in a cell, so these are medians over every cell.", "known_error": "These weren't themselves checked against measurements. In 356 oxide cells both constants were a median 2% above those of a method in VASP, whose static constant erred by about 25% against measured oxides. That one was 1.6 to 1.8 times too high for five of nine films with much La or Zr, and only 0.4 to 0.6 of the four highest measured constants, those of Nb₂O₅, SrTa₂O₆, LaLuO₃ and a bismuth borate.", "electronic_dielectric_constant": 4.4, "static_dielectric_constant": 21.1, "mean_born_charges_e": {"Hf": 4.99, "La": 4.33, "O": -2.51, "Ti": 4.56}}, "run_times": ["r²SCAN+rVV10 relaxation, perturbation theory with a field and Allen–Feldman sums in our DFT code, 6 runs (96 to 104 atoms): 705 to 993 s each on 16 vCPUs (AMD EPYC)."]}